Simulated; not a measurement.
{"formula": "Eu", "space_group": "P4/nmm", "property": "sound speeds, the Debye temperature, and rough estimates of the thermal conductivity", "method": {"name": "Christoffel's equation for sound, starting from the crystal as relaxed in RPBE", "program": "dft", "run_in": "RPBE", "by_quantity": ["Debye temperature, longitudinal speed of sound, transverse speed of sound: RPBE, from the elastic constants"], "in_general": "The elastic constants, from strained cells in the ground state's own method, give the speeds and the Debye temperature. Cahill's model gives the conductivity of a glass, and Slack's formula a rough one for the crystal, with no scattering calculated and the anharmonicity guessed from Poisson's ratio. In our test on 51 measured crystals, with r²SCAN's elastic constants, Slack's was typically off by a factor of 2.6, either way. The ground state's own program gives the stresses. Our own scripts fit the elastic constants to them, and apply the published formulas."}, "structure": {"origin_choice": 2, "cell": {"a": 3.992, "c": 5.743}, "sites": [["Eu", "2c", 0.25, 0.25, 0.2382]], "relaxed_in": "RPBE", "starting_structure": "a measured one from the Crystallography Open Database"}, "values": {"longitudinal_sound_speed_of_a_polycrystal_in_km/s": 2.03, "shear_sound_speed_of_a_polycrystal_in_km/s": 1.2, "Debye_mean_of_the_sound_speeds_in_km/s": 1.28, "highest_sound_speed_in_any_direction_in_km/s": 2.4, "lowest_sound_speed_in_any_direction_in_km/s": 0.64, "acoustic_impedance_of_a_polycrystal_in_MRayl": 11.2, "Debye_temperature_from_the_elastic_constants_in_K": 106, "least_lattice_thermal_conductivity_at_300_K_by_Cahill's_model_in_W/(m_K)": 0.19, "lattice_thermal_conductivity_at_300_K_by_Slack's_formula_in_W/(m_K)": null}, "notes_on_the_results": {"notes": ["Sound, from the elastic constants by the DFT code's RPBE: in a polycrystal 2.03 km/s lengthwise and 1.20 in shear, from a bulk modulus of 12.1 GPa, a shear modulus of 7.9 GPa and a density of 5.51 g/cm³. Its acoustic impedance is 11.2 MRayl.", "The three waves' speeds in km/s are 2.18, 1.69 and 0.64 along a; 1.81, 1.69 and 1.69 along c. Over all directions they range from 0.64 to 2.40.", "Debye temperature: 106 K, from a mean speed of 1.28 km/s, which is over the single crystal's directions and weights the slowest waves most.", "Cahill's model gives 0.19 W/(m K) at 300 K for the conductivity that its lattice would have as a glass, which is roughly the least that it could have.", "In RPBE it is a metal, whose electrons carry and scatter heat, so Slack's estimate is left out."]}, "run_times": {"this_calculation": ["RPBE relaxation in a fixed cell for the elastic constants, 5 runs (4 atoms, 2,527 k-points, spin-polarised): from 27 s (2 steps) to 2.1 min (3 steps) on 16 vCPUs, summing to 5.3 min."]}}